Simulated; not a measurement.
{"formula": "V2NiRh3", "space_group": "Cmmm", "property": "surface energy and work function", "of": {"face": "(1 3 1)", "termination": "V2NiRh3, with V2NiRh3 at 2.15 Å beneath it as cut"}, "method": {"name": "r²SCAN on a slab", "program": "dft", "known_error": "In our r²SCAN tests on four faces of Fe and Ni, work functions were 0.25 to 1.0 eV too low, and Fe's mean surface energy matched measurement; other magnets' are untested."}, "notes": ["The slab was started in the crystal's magnetic order, and no other was tried at the face.", "The surface stress is rough: in our test on one face of a metal, it went from 0.8 to 1.9 N/m with the mesh and the thickness.", "The moments are sizes, for each element's outermost atoms, however deep those lie. Each is within a sphere whose radius is about 0.4 of its atom's shortest bond, so a change in that bond at the face changes the value by that alone.", "The cut breaks 22.1 V–Rh (2.57 to 2.66 Å), 11.1 Ni–Rh (2.61 Å), 8.3 Rh–Rh (2.69 to 2.70 Å), 5.5 V–Ni (2.65 Å) and 2.8 V–V (2.78 Å) bonds per nm², for the two new faces together.", "The slab is bare and stoichiometric. A learned potential (PET-OMat) chose its cut and starting positions, from which r²SCAN relaxed it. A reconstruction may have been missed, and no other thickness was tried.", "The remaining notes are on the crystal's structure and ground state.", "r²SCAN can give a metal moments that are too large, or that the real one lacks, and can choose the wrong order."], "values": {"surface_energy_J_per_m2": 2.29, "work_function_eV": 4.81, "tensile_surface_stress_averaged_over_directions_N_per_m": 1.8, "outer_atoms_move_out_from_slab_middle_A": {"V": -0.06, "Rh": -0.05, "Ni": -0.06}, "moment_within_spheres_of_topmost_atoms_μB": {"V": 1.53}, "their_moment_within_spheres_in_the_crystal_μB": {"V": 0.82}}, "structure": {"cell": {"a": 3.816, "b": 11.431, "c": 3.57}, "sites": [["V", "4i", 0, 0.3386, 0], ["Ni", "2a", 0, 0, 0], ["Rh", "2c", 0.5, 0, 0.5], ["Rh", "4j", 0, 0.1662, 0.5]], "relaxed_in": "r²SCAN", "starting_structure": "a calculated one from the Alexandria database", "slab": {"atoms": 30, "thickness_A": 10.8, "surface_cell": {"a": 5.23, "b": 7.0, "gamma": 81.4}}}, "ground_state": {"method": "r²SCAN", "program": "dft", "energy_above_hull_meV_per_atom": 5, "magnetic_order": "ferrimagnetic"}, "run_times": {"this_property": ["The learned potential PET-OMat, first guess at the structure, which DFT may not use (6 atoms): 8 s on 4 vCPUs (AMD EPYC).", "The learned potential PET-OMat, screening and relaxations of candidate slabs, 3 runs (at most 96 atoms): from 34 s (1 face) to 2.8 min (13 faces) on 16 vCPUs (AMD EPYC), summing to 4.0 min.", "r²SCAN relaxation in a fixed cell, 4 runs (spin-polarised, cell with vacuum): from 67 s (12 atoms, 110 k-points, 5 steps) to 2.4 min (30 atoms, 42 k-points, 5 steps) on 16 vCPUs (Intel Xeon), summing to 7.4 min.", "r²SCAN single point, 8 runs (spin-polarised): from 25 s (6 atoms, 2,592 k-points) to 3.0 min (30 atoms, 88 k-points, cell with vacuum) on 16 vCPUs, summing to 14 min.", "Together these used 6.7 vCPU-hours.", "These runs were for 4 cuts of its faces together."]}}